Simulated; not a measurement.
{"formula": "ScNi2Ir", "space_group": "P4/mmm", "property": "magnetocrystalline anisotropy and orbital moments", "method": {"name": "r²SCAN with spin–orbit coupling, in the projected form, by second variation, summed by tetrahedra, without the spins' canting", "program": "dft", "known_error": "On 20 ferromagnetic metals in our tests, given their measured structures and orders, it had the measured easy direction for 16 and the anisotropy constant within a factor of two for 10, but another order can reverse its sign. r²SCAN has no unique form for spins that can tilt. On 60 random magnets with small cells, in the DFT code but with smearing, older PAW data and coarser k-meshes, the spin–orbit part in its multicollinear form, which we trust less, differed from the projected form's by a median of 21%, and had the other sign for 6."}, "notes": ["The anisotropy field is 2K/M, the magnetic hardness is √(K/μ₀M²), and the bound on the energy product is for a coercivity as large as that field.", "With so heavy an element, second variation can be a third off a self-consistent result.", "The anisotropy is for 0 K, and includes the dipolar energy. We haven't tested the orbital moments against measurements.", "The remaining notes are on the crystal's structure and ground state.", "r²SCAN can give a metal moments that are too large, or that the real one lacks, and can choose the wrong order."], "structure": {"cell": {"a": 3.765, "c": 3.783}, "sites": [["Sc", "1a", 0, 0, 0], ["Ni", "2e", 0, 0.5, 0.5], ["Ir", "1c", 0.5, 0.5, 0]], "relaxed_in": "r²SCAN", "starting_structure": "a calculated one from the Alexandria database"}, "values": {"anisotropy_constant_MJ_per_m3": 4.61, "anisotropy_energy_meV_per_magnetic_atom": 0.77, "easy_axis": "c", "direction_is_clear_of_the_k_point_error": true, "anisotropy_field_T": 57, "magnetic_hardness_parameter": 11.81, "bound_on_the_energy_product_kJ_per_m3": 8, "spin_magnetisation_T": 0.2, "orbital_moments_μB": {"spins along c": {"Ni": 0.037, "Ir": 0.056}, "spins along a": {"Ni": 0.019, "Ir": 0.059}}}, "ground_state": {"method": "r²SCAN", "program": "dft", "energy_above_hull_meV_per_atom": 84, "magnetic_order": "ferromagnetic"}, "notes_on_the_results": {"notes": ["Spin–orbit coupling is added to the collinear state by second variation. In r²SCAN the spin moments within atomic spheres are Sc −0.08, Ni 0.50, Ir 0.19 μB.", "The easy axis is c. Spins at right angles to it, along a, cost 0.77 meV per magnetic atom more, so K = 4.61 MJ/m³, to within about 0.18 from the k-points and how they are summed.", "In meV per magnetic atom, the energy along a less that along c is made of +0.80 from spin–orbit coupling in second variation with smearing, −0.02 from removing the smearing and +0.00 from the dipolar fields between the atoms (without a sample's shape). Half the change in each element's spin–orbit energy is Sc +0.01, Ni −0.04, Ir +0.65. That splits what two elements cause together equally between them, and would add up to the first part if second order were exact.", "Orbital moments are means over a site's atoms, projected on orthogonalised (Löwdin) atomic orbitals, in second variation, and positive where parallel to the atom's spin.", "The dipolar part is summed over the spin density of the run without spin–orbit coupling. It leaves out each atom's field on itself, taking an atom to be all the points that lie nearest to it.", "In its projected form, r²SCAN sees the spin density only along the direction that is being tested, so a tilt of the spins away from that direction has no exchange field. Symmetry lets the spins cant when they lie along some of these directions. The projected form leaves out the energy of that canting, which can exceed the whole anisotropy, and reverse its sign.", "The finest k-mesh has 5,488 points. The directions' energies are summed on it by tetrahedra, which have no smearing but converge more slowly with the k-mesh. The density, the spin and orbital moments and the elements' shares have a Gaussian smearing of 0.1 eV. The PAW data and the cutoff, of 627 eV, are the defaults of the DFT code."]}, "run_times": {"this_property": ["r²SCAN single point (4 atoms, 686 k-points, spin-polarised): 15 s on 4 vCPUs (Intel Xeon).", "NumPy and SciPy, dipolar sum over the spin density: 2 s on 4 vCPUs (Intel Xeon).", "r²SCAN single point with force-theorem magnetic anisotropy, continued from the converged state (4 atoms, 686 k-points, 5,488-point k-mesh for the non-self-consistent bands, spin-polarised): 1.9 min on 4 vCPUs (Intel Xeon).", "Together these used 8.9 vCPU-minutes."]}}